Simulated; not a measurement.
{"formula": "YSc2Mg6", "space_group": "P6/mmm", "property": "surface energy and work function", "of": {"face": "(1 1 -2 0)", "termination": "3 Mg, with YSc2 at 1.48 Å beneath it as cut"}, "method": {"name": "r²SCAN on a slab", "program": "dft", "known_error": "In our r²SCAN tests, work functions were 0.2 eV too low on average and up to 0.7 (37 faces of 16 crystals), and five elements' mean surface energies within 21% of measurement; compounds' are untested."}, "notes": ["The surface stress is rough: in our test on one face of a metal, it went from 0.8 to 1.9 N/m with the mesh and the thickness.", "The slab is bare and stoichiometric. A learned potential (PET-OMat) chose its cut and starting positions, from which r²SCAN relaxed it. A reconstruction may have been missed, and no other thickness was tried."], "values": {"surface_energy_J_per_m2": 1.04, "work_function_eV": 3.88, "tensile_surface_stress_averaged_over_directions_N_per_m": 1.1, "outer_atoms_move_out_from_slab_middle_A": {"Mg": 0.01}}, "structure": {"cell": {"a": 8.855, "c": 3.221}, "sites": [["Y", "1a", 0, 0, 0], ["Sc", "2c", "1/3", "2/3", 0], ["Mg", "6k", 0.3381, 0, 0.5]], "relaxed_in": "r²SCAN", "starting_structure": "a calculated one from the Alexandria database", "slab": {"atoms": 27, "thickness_A": 13.3, "surface_cell": {"a": 3.22, "b": 15.34, "gamma": 90.0}}}, "ground_state": {"method": "r²SCAN", "program": "dft", "energy_above_hull_meV_per_atom": 40, "magnetic_order": "none"}, "notes_on_the_results": {"notes": ["The cut breaks 16.2 Sc–Mg (3.34 Å), 12.1 Mg–Mg (2.87 to 2.99 Å) and 8.1 Y–Mg (3.40 Å) bonds per nm², for the two new faces together.", "Another cut of this face gives 1.11 J/m²."]}, "run_times": {"this_property": ["The learned potential PET-OMat, first guess at the structure, which DFT may not use (9 atoms): 10 s on 4 vCPUs (AMD EPYC).", "The learned potential PET-OMat, screening and relaxations of candidate slabs, 4 runs (at most 112 atoms): from 41 s (1 face) to 2.0 min (10 faces) on 16 vCPUs, summing to 4.8 min.", "r²SCAN relaxation in a fixed cell, 5 runs (cell with vacuum): from 24 s (27 atoms, 36 k-points, 3 steps) to 2.6 min (72 atoms, 15 k-points, 4 steps) on 16 vCPUs (Intel Xeon), summing to 5.2 min.", "r²SCAN single point, 6 runs: from 11 s (18 atoms, 119 k-points, cell with vacuum) to 2.4 min (72 atoms, 28 k-points, cell with vacuum) on 16 vCPUs, summing to 4.5 min.", "r²SCAN single point, 3 runs (9 atoms): from 23 s (1,029 k-points) to 58 s (1,071 k-points) on 4 vCPUs (Intel Xeon), summing to 2.3 min.", "Together these used 4.0 vCPU-hours.", "These runs were for 5 cuts of its faces together."]}}